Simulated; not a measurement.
{"formula": "Pt6AlSn", "space_group": "P4/mmm", "property": "optical response and colour of a metal", "method": {"name": "r²SCAN", "program": "dft", "known_error": "In our tests on 21 metals, its reflectance near 633 nm missed the measured one by 4 percentage points in the median, but by 19 to 28 in copper, TiN and AuAl₂, and in an earlier test by 38 in VN."}, "notes": ["The spectrum is that of independent particles, without local fields or spin–orbit coupling. The free electrons' damping isn't calculated, but taken as 0.1 eV. The transitions between bands are smeared by 0.1 eV, and their lifetimes, which would smooth peaks and dips, are left out.", "A reflectance is a flat surface's at normal incidence, and the colour is that of its mirror reflection in daylight. They and ε are means over polarisations. The film is free-standing and has that mean ε, and the sunlight is AM1.5G. The sphere is far smaller than the wavelength, and a value for a range is a mean over photon energy.", "The lowest plasmon is taken as the first energy at which ε₁ rises through zero with an ε₂ under 2, or under 5 if that zero is sharp. The strongest peak of energy loss can lie far higher. Over 8 eV ε₁ often grazes zero, so the plasmon can be many eV wide, and another zero could have counted. Its energy hasn't been tested against measurement."], "values": {"unscreened_plasma_energy_of_free_electrons_eV": 2.81, "least_unscreened_plasma_energy_over_polarisations_eV": 2.72, "polarisation_of_plasmon_and_onset": "none, as they are those of the mean ε", "lowest_plasmon_eV": 18.79, "interband_onset_eV": null, "reflectance_percent": {"450 nm": 66, "550 nm": 62, "633 nm": 63, "650 nm": 63}, "permittivity_at_633_nm": {"ε1": 6.3, "ε2": 41}, "interband_ε2": {"0.5 eV": 12, "0.75 eV": 17, "1 eV": 24, "1.25 eV": 31, "1.5 eV": 37, "2 eV": 39, "3 eV": 15, "5 eV": 8.5}, "colour_CIELAB": {"L*": 83, "a*": 0, "b*": -2, "C*": 2}, "sunlight_absorbed_by_an_opaque_piece_percent": 41, "daylight_through_a_10_nm_film_percent": 11, "width_of_hyperbolic_range_eV": 0.0, "absorption_of_a_small_sphere_in_water_um2_per_um3": {"400 to 700 nm": 9.8, "700 to 1350 nm": 2.1}, "mean_interband_ε2_from_800_to_2500_nm": 24}, "structure": {"cell": {"a": 3.955, "c": 7.932}, "sites": [["Pt", "1a", 0, 0, 0], ["Pt", "1b", 0, 0, 0.5], ["Pt", "4i", 0, 0.5, 0.2383], ["Al", "1c", 0.5, 0.5, 0], ["Sn", "1d", 0.5, 0.5, 0.5]], "relaxed_in": "r²SCAN", "starting_structure": "a calculated one from the Alexandria database"}, "ground_state": {"method": "r²SCAN", "program": "dft", "energy_above_hull_meV_per_atom": 1, "magnetic_order": "none"}, "notes_on_the_results": {"notes": ["The free electrons' plasma energy is 2.81 eV (2.9 across c and 2.7 along c). The mean ε₁ first rises through zero at 0.45 eV, but with an ε₂ of 21 that is too damped to count as a plasmon. The lowest zero that is sharp, or has little loss, is the plasmon at 18.79 eV.", "Up to 8 eV, the mean ε₂ of the transitions between bands has a local peak of 47 at 1.8 eV. It is already over 1 at 0.3 eV, the lowest energy that is looked at, so no onset is given. A clear window, in which it stays under 1 just above the plasmon, is looked for only where the plasmon lies under 5 eV.", "At 633 nm, depending on the polarisation, it reflects 64% across c and 61% along c, a contrast of 3 points.", "The absorption of a small sphere of it in water has no strong, clear peak between 0.5 and 5 eV, but rises to 58 μm² per μm³ by 5 eV. The sphere's plasmon needs ε₁ near −3.5 and a small ε₂.", "From 5.58 eV to 5.70 eV, ε₁ is negative for one polarisation and positive for another, and that is the widest of several such stretches. But to count as hyperbolic it has to be larger in size than ε₂ in both, and no such range is 0.05 eV wide. Within that stretch it comes nearest at 5.63 eV, where ε is −0.24 + 6.1i across c and 0.26 + 5.7i along c."]}, "run_times": {"this_property": ["r²SCAN single point with independent-particle optics (8 atoms, 486 k-points, 68 empty bands, k·p interpolation between the k-points): 14 min on 4 vCPUs (AMD EPYC)."]}}